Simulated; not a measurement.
{"formula": "Tl2CdSe4", "space_group": "I-4", "property": "orbital make-up of the electronic states", "method": {"name": "r²SCAN+rVV10, with Löwdin's projections of the states", "program": "our DFT code", "known_error": "In our tests on 61 crystals, our DFT code and VASP agreed within 0.05 eV on a centre and 1 point on a share nine times in ten, but another choice of orbitals often changes a share by 10 to 60% of itself, and typically moves a centre by 0.1 eV, or by 0.3 for an early metal's d and 0.7 for a metal's p."}, "notes": ["Our DFT code projects the states on free atoms' orbitals, made orthogonal by Löwdin's method, and our own script averages over energy, so counts and shares are approximate.", "A shell's centre is the mean energy of the middle 80% of its filled states, over all its element's atoms, and its marks are the means around their 10% and 90% points. Its count includes its share of the bonds, so a formally empty shell has one too.", "In our tests against measurement (in arXiv:1505.05245 and arXiv:2007.11150), r²SCAN put the d states of Zn and Cd 1.6 to 3.2 eV too high.", "Energies are from the valence-band top, and states are counted down to −17 eV. A shell may have gaps between its marks, so its centre is a mean and needn't be a level. Weight in a distant band can pull a mark far out, and the centre too.", "The shares of the highest filled and the lowest empty state are means over any states that are degenerate with them. Those within 0.3 eV can differ, since a flatter band nearby can outweigh that state.", "The rest of the states lies in shells that aren't named, such as most elements' outer s, or in no orbital, as between the atoms. Most metals' empty p shells aren't projected on, so their neighbours' counts and shares take in part of that weight.", "These states are calculated without spin–orbit coupling, which would split Se 4p and Tl 6p.", "The remaining notes are on the crystal's structure and ground state.", "With spin–orbit coupling a gap in r²SCAN+rVV10 is usually too narrow, so it needn't be nearer the real one than the gap without."], "caution": "Some of these results are doubtful; see the notes after them.", "values": {"filled_shells": {"Tl 6s": {"electrons_per_atom": 1.3, "centre_eV": -6.25, "lower_mark_eV": -11.4, "upper_mark_eV": -4.7}, "Tl 6p": {"electrons_per_atom": 1.5, "centre_eV": null, "lower_mark_eV": null, "upper_mark_eV": -1.2}, "Cd 4d": {"electrons_per_atom": 10.0, "centre_eV": -7.96, "lower_mark_eV": -8.1, "upper_mark_eV": -7.8}, "Se 4p": {"electrons_per_atom": 4.6, "centre_eV": -2.03, "lower_mark_eV": -5.2, "upper_mark_eV": -0.6}}, "shares_within_0.3_eV_of_the_valence_band_top_percent": {"Se 4p": 92, "Tl 6p": 3, "Cd 4d": 1, "the rest": 4}, "shares_within_0.3_eV_of_the_conduction_band_bottom_percent": {"Se 4p": 52, "Tl 6s": 26, "Tl 6p": 1, "the rest": 21}, "shares_of_the_highest_filled_state_percent": {"Se 4p": 93, "Tl 6p": 2, "Cd 4d": 2, "the rest": 3}, "shares_of_the_lowest_empty_state_percent": {"Se 4p": 45, "Tl 6s": 30, "the rest": 25}}, "structure": {"cell": {"a": 5.884, "c": 11.841}, "sites": [["Tl", "2a", 0, 0, 0], ["Tl", "2c", 0, 0.5, 0.25], ["Cd", "2b", 0, 0, 0.5], ["Se", "8g", 0.2182, 0.2795, 0.6384]], "relaxed_in": "r²SCAN+rVV10", "starting_structure": "a calculated one from the Open Quantum Materials Database"}, "ground_state": {"method": "r²SCAN+rVV10", "program": "our DFT code", "energy_above_hull_meV_per_atom": 42, "magnetic_order": "none"}, "notes_on_the_results": {"notes": ["Part of Tl 6p lies far down, among the s bands, which pull its lower mark down to −13.1 eV, and can pull its centre too, which comes out at −4.82 eV, so neither is given as a value.", "At the conduction-band bottom the band is so light that few k-points lie near it, so the shares within 0.3 eV of it may be off by 10 points.", "The remaining notes are on the crystal's structure and ground state.", "In r²SCAN+rVV10, a gap as narrow as this crystal's is often half the real one, or less."]}, "run_times": {"this_property": ["Our DFT code, r²SCAN+rVV10 single point with density of states (7 atoms, 6×6×6 k-mesh, 11×11×11 k-mesh for the density of states): 34 s on 16 vCPUs (Intel Xeon)."]}}